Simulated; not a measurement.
{"formula": "Hf2Co3Ga", "space_group": "P6_3/mmc", "property": "magnetocrystalline anisotropy and orbital moments", "method": {"name": "r²SCAN with spin–orbit coupling, in the projected form, by second variation, summed by tetrahedra, without the spins' canting", "program": "dft", "known_error": "On 20 ferromagnetic metals in our tests, given their measured structures and orders, it had the measured easy direction for 16 and the anisotropy constant within a factor of two for 10, but another order can reverse its sign. r²SCAN has no unique form for spins that can tilt. On 60 random magnets with small cells, in the DFT code but with smearing, older PAW data and coarser k-meshes, the spin–orbit part in its multicollinear form, which we trust less, differed from the projected form's by a median of 21%, and had the other sign for 6."}, "notes": ["In the calculated order, spins are parallel out to 4.27 Å, and opposed in all of the Co–Co pairs at 4.33 Å and in 2/5 at 4.93 Å. The real crystal's pattern can be another.", "With so heavy an element, second variation can be a third off a self-consistent result.", "The anisotropy is for 0 K, and includes the dipolar energy. We haven't tested the orbital moments against measurements.", "The remaining notes are on the crystal's structure and ground state.", "r²SCAN puts the magnetic metals Cr, Fe and Co too low in energy beside many of their compounds, so one that has been made can seem unstable, most of all where that element is among its competing phases.", "r²SCAN can give a metal moments that are too large, or that the real one lacks, and can choose the wrong order."], "structure": {"cell": {"a": 4.928, "c": 8.146}, "sites": [["Hf", "4f", "1/3", "2/3", 0.0703], ["Co", "6h", 0.8262, 0.6524, 0.25], ["Ga", "2a", 0, 0, 0]], "relaxed_in": "r²SCAN", "starting_structure": "a calculated one from the Alexandria database"}, "values": {"anisotropy_constant_MJ_per_m3": -2.09, "anisotropy_energy_meV_per_magnetic_atom": -0.37, "easy_plane_at_right_angles_to": "c", "direction_is_clear_of_the_k_point_error": true, "orbital_moments_μB": {"spins along c": {"Hf": -0.004, "Co": 0.066}, "spins along a": {"Hf": -0.008, "Co": 0.098}}}, "ground_state": {"method": "r²SCAN", "program": "dft", "energy_above_hull_meV_per_atom": 74, "magnetic_order": "antiferromagnetic"}, "notes_on_the_results": {"notes": ["Spin–orbit coupling is added to the collinear state by second variation. In r²SCAN the spin moments within atomic spheres are Hf ±0.11, Co ±1.44 μB.", "The spins lie in the plane at right angles to c. Along c they cost 0.373 meV per magnetic atom more, so K = −2.09 MJ/m³, to within about 0.10 from the k-points and how they are summed.", "In meV per magnetic atom, the energy along a less that along c is made of −0.375 from spin–orbit coupling in second variation with smearing, +0.034 from removing the smearing and −0.032 from the dipolar fields between the atoms (without a sample's shape). Half the change in each element's spin–orbit energy is Hf −0.050, Co −0.319, Ga −0.002. That splits what two elements cause together equally between them, and would add up to the first part if second order were exact.", "Orbital moments are means over a site's atoms, projected on orthogonalised (Löwdin) atomic orbitals, in second variation, and positive where parallel to the atom's spin.", "The dipolar part is summed over the spin density of the run without spin–orbit coupling. It leaves out each atom's field on itself, taking an atom to be all the points that lie nearest to it. With touching spheres as the atoms, it would be −0.031 meV per magnetic atom, in place of −0.032.", "In its projected form, r²SCAN sees the spin density only along the direction that is being tested, so a tilt of the spins away from that direction has no exchange field. Symmetry lets the spins cant when they lie along some of these directions. The projected form leaves out the energy of that canting, which can exceed the whole anisotropy, and reverse its sign.", "The finest k-mesh has 2,560 points. The directions' energies are summed on it by tetrahedra, which have no smearing but converge more slowly with the k-mesh. The density, the spin and orbital moments and the elements' shares have a Gaussian smearing of 0.1 eV. The PAW data and the cutoff, of 561 eV, are the defaults of the DFT code."]}, "run_times": {"this_property": ["r²SCAN single point (12 atoms, 320 k-points, spin-polarised): 5.1 min on 4 vCPUs (Intel Xeon).", "NumPy and SciPy, dipolar sum over the spin density: 13 s on 4 vCPUs (Intel Xeon).", "r²SCAN single point with force-theorem magnetic anisotropy, continued from the converged state (12 atoms, 320 k-points, 2,560-point k-mesh for the non-self-consistent bands, spin-polarised): 40 min on 4 vCPUs (Intel Xeon).", "Together these used 3.0 vCPU-hours."]}}